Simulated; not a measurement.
{"formula": "Na4PmTb3S8", "space_group": "R-3m", "property": "effective masses", "method": {"name": "r²SCAN without spin–orbit coupling or phonons, as the bare bands' conductivity masses, averaged over each edge's carriers at 300 K", "program": "Our DFT code and BoltzTraP2 26.3.1", "known_error": "We have no test with 4f electrons in the core, and in our tests against HSE06 with spin–orbit coupling, r²SCAN's mean masses were 8% off for the electrons of 12 semiconductors and 13% off for the holes of nine, which were mostly too light."}, "notes": ["A carrier's mass is the harmonic mean over directions.", "The distance to the next band is the least at one k-point, among the states within 0.1 eV of the edge.", "Real 4f levels, which are left out, can lie within the gap, and then take the place of a band edge.", "Spin–orbit coupling splits a degenerate valence top, and can make the holes' density-of-states mass lighter.", "The calculated cell is nearly 4 copies of a smaller one. That folds the bands, so the next band can be the same one, brought from another wavevector.", "The remaining notes are on the crystal's structure and ground state.", "Pm and Tb are calculated as trivalent, with their 4f electrons held in the core, so those moments and levels are left out. Their PAW files are pslibrary's, regenerated with an added f projector that was set by agreement with VASP.", "The gap in r²SCAN is usually too narrow, but the 4f levels that are left out, above all Pr's and Tb's, can really lie inside a wide gap, and make the real one narrower still."], "values": {"electron_mass_mₑ": 0.59, "electron_masses_by_direction_mₑ": {"in the ab plane": 0.53, "along c": 0.76}, "electron_density_of_states_mass_mₑ": 1.2, "effective_density_of_conduction_states_at_300_K_per_cm3": 3.1e+19, "distance_to_the_next_conduction_band_eV": 0.0, "hole_mass_mₑ": 1.2, "hole_masses_by_direction_mₑ": {"in the ab plane": 1.1, "along c": 1.6}, "hole_density_of_states_mass_mₑ": 2.5, "effective_density_of_valence_states_at_300_K_per_cm3": 1e+20, "distance_to_the_next_valence_band_eV": 0.0}, "structure": {"cell": {"a": 8.033, "c": 19.873}, "sites": [["Na", "3a", 0, 0, 0], ["Na", "9e", 0.5, 0, 0], ["Pm", "3b", 0, 0, 0.5], ["Tb", "9d", 0.5, 0, 0.5], ["S", "6c", 0, 0, 0.2428], ["S", "18h", 0.1641, 0.8359, 0.0896]], "relaxed_in": "r²SCAN", "starting_structure": "a calculated one from the Alexandria database"}, "ground_state": {"method": "r²SCAN", "program": "our DFT code", "energy_above_hull_meV_per_atom": 2, "magnetic_order_without_4f_moments": "none"}, "notes_on_the_results": {"notes": ["Two bands meet at the conduction bottom, to within 5 meV.", "Two bands meet at the valence top, to within 5 meV."]}, "run_times": {"this_property": ["Our DFT code, r²SCAN single point with band energies (16 atoms, 3×3×3 k-mesh, bands at 19 k-points): 17 s on 4 vCPUs (Intel Xeon).", "Our DFT code, r²SCAN single point with band energies, 5 runs (16 atoms, 3×3×3 k-mesh): from 11 s (bands at 251 k-points) to 43 s (bands at 320 k-points) on 16 vCPUs (Intel Xeon), summing to 99 s.", "BoltzTraP2, band interpolation and Boltzmann transport (16 atoms, 7 bands, 620 irreducible k-points): 12 s on 4 vCPUs (AMD EPYC).", "Together these used 28 vCPU-minutes."]}}